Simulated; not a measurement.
{"subject": "Segregation of Cu in place of Al to the coincidence interface of Al3Sc(111) with O-terminated α-quartz SiO2(0001)", "series": ["Guests in place of Al at the coincidence interface of Al3Sc(111) with O-terminated α-quartz SiO2(0001), in which the guest changes", "Cu in place of Al at the interfaces of Al3Sc (L12), in which the other material or the faces that meet changes"], "method": "Plane-wave PAW r²SCAN, at a cutoff of 540 eV, with no spin–orbit coupling, zero-point energy or entropy. The periodic cell has 148 sites and one guest for every 0.87 nm² of the interface, 10.0 Å from its images. Its size is fixed, and its second interface, whose atoms are held, is 15.5 Å away across the Al3Sc. The learned potential PET-MAD proposed forms at the interface from 76 starts. r²SCAN relaxed 8 of those forms, mostly the likeliest to be lowest. The perfect crystal, in a cell of 108 sites, was searched likewise. Throughout, the perfect crystal included, the guest replaces one Al atom. It may prefer another sort of site, which isn't compared here. A guest beside a vacancy wasn't tried, and a large one may lie lower there. Nor was it tried on the sites of the SiO2 or inside that, where it may lie lower. Relaxations ran to 0.015 eV/Å, looser than the program's default, on 4 k-points with a Gaussian smearing of 0.25 eV. Each energy is a single point on 27 k-points, at a smearing of 0.15 eV, with a search for lower electronic states, extrapolated to no smearing. In those the program solves a few k-points and interpolates to the rest, which isn't its default, and the search's trials take a coarser mesh. The other cells' meshes are about as dense. The other methods are such single points on r²SCAN's lowest structures, scaled to their own volume of Al3Sc: PBEsol (510 eV, lengths × 0.9961) and RPBE (510 eV, lengths × 1.0128). Neighbours are an element's atoms up to 1.25 times as far as its nearest. A Bader charge is left out where the program warned that the basins are ill-defined. A segregation energy is a form's energy less that of the guest's lowest form in the perfect crystal, so a negative one means that the interface binds it. Whether the guest would dissolve or precipitate isn't tested.", "known_errors": "In our tests on 6 cases at interfaces, twice the area moved the lowest segregation energy by 0.04 eV on average (8% of the mean size, and at most 0.11 eV), and the change in the work of separation by 0.07 eV on average (8% of the mean size, and at most 0.18 eV). Harder searches on other potentials found a form over 0.05 eV lower, in the bulk or at the interface, in none of 20 random cases, and on the faces in 4 of 20. None of those tests had a compound wire or SiO2. ", "lab_check": "Too few measurements could be compared to pass or fail our segregation energies at interfaces. Against the only one, a loosely measured enthalpy at Al's interface with Al₂O₃, r²SCAN bound the guest too weakly, by 57% of the measured size.", "clean_interface": {"method": "r²SCAN", "surface_cells_of_wire_and_partner": [3, 4], "angle_between_their_shortest_lattice_vectors_deg": 30.0, "wire_strain_percent": 0, "partner_principal_strains_percent": [1.7, 1.7], "wire_thickness_A": 15.5, "partner_thickness_A": 10.6, "wire_atoms_in_a_full_layer": 12, "wire_atoms_added_at_the_interface": 8, "wires_outer_layers": [{"atoms": 8, "spacing_from_the_partners_first_layer_A": 1.27}], "pairs_across_the_interface": {"Al-O": {"shortest_A": 1.75, "within_2.24_A": {"pairs_per_nm2": 10.4, "mean_A": 1.86}}, "Al-Si": {"shortest_A": 2.98}, "Sc-O": {"shortest_A": 2.05, "within_2.83_A": {"pairs_per_nm2": 6.9, "mean_A": 2.21}}, "Sc-Si": {"shortest_A": 3.06, "within_3.37_A": {"pairs_per_nm2": 2.3, "mean_A": 3.07}}}, "parted_face": "The faces keep the interface's own arrangement or number of atoms, so they aren't both perfect.", "work_of_parting_one_layer_within_the_wire_J_m2": 2.08, "bonds_that_the_partners_bare_face_formed_A": {"O-O": [1.46, 1.61, 1.62]}, "partner": "Every layer of it has distorted, by 0.23 to 0.9 Å.", "found_by": "learned potentials' searches over translations and the number of the wire's formula units, with the lowest forms relaxed in r²SCAN. The orientation and termination were chosen, and the interface was kept sharp."}, "in_the_perfect_crystal": [{"form": "in place of Al", "r²SCAN": {"site_without_the_guest": {"neighbours": "4 Sc at a mean 2.89 Å and 8 Al at a mean 2.89 Å", "Voronoi_volume_A3": 17.1}, "guest_to_neighbours_A": {"Al": [2.82, 2.82, 2.82, 2.82, 2.82, 2.82, 2.82, 2.82], "Sc": [2.92, 2.92, 2.92, 2.92]}, "guest_Voronoi_volume_A3": 16.4, "largest_move_of_the_host_A": 0.07, "guest_Bader_charge_e": -0.93}}], "at_the_interface": [{"form": "off its site, 1.5 Å from the plane, with one Al site left empty 3.3 Å away", "such_places_per_nm2": 1.15, "r²SCAN": {"site_without_the_guest": {"neighbours": "1 O at a mean 1.89 Å and 3 Al at a mean 2.69 Å", "Voronoi_volume_A3": 19.0}, "guest_off_that_site_A": 3.33, "guest_to_neighbours_A": {"Al": [2.33, 2.41, 2.42, 2.44, 2.45, 2.49]}, "guest_Voronoi_volume_A3": 16.1, "largest_move_of_the_host_A": 0.62, "guest_Bader_charge_e": -2.87, "segregation_energy_eV": -0.89}}, {"form": "in place of Al, 0.9 Å from the plane", "such_places_per_nm2": 1.15, "r²SCAN": {"site_without_the_guest": {"neighbours": "1 O at a mean 1.94 Å and 4 Al at a mean 2.71 Å", "Voronoi_volume_A3": 16.2}, "guest_off_that_site_A": 0.47, "guest_to_neighbours_A": {"Al": [2.41, 2.46, 2.52, 2.6], "Sc": [2.5, 2.69], "O": [2.86, 3.23, 3.4, 3.43]}, "guest_Voronoi_volume_A3": 16.2, "largest_move_of_the_host_A": 0.47, "guest_Bader_charge_e": -1.94, "segregation_energy_eV": -0.14}}, {"form": "in place of Al, 3.1 Å from the plane", "such_places_per_nm2": 1.15, "r²SCAN": {"site_without_the_guest": {"neighbours": "8 Al at a mean 2.85 Å and 3 Sc at a mean 2.90 Å", "Voronoi_volume_A3": 17.4}, "guest_to_neighbours_A": {"Al": [2.5, 2.63, 2.65, 2.66, 2.67, 2.93, 3.0, 3.08], "Sc": [2.84, 2.9, 3.03]}, "guest_Voronoi_volume_A3": 16.0, "largest_move_of_the_host_A": 0.32, "segregation_energy_eV": -0.12}}, {"form": "in place of Al, 3.0 Å from the plane", "such_places_per_nm2": 1.15, "r²SCAN": {"site_without_the_guest": {"neighbours": "6 Al at a mean 2.87 Å and 4 Sc at a mean 2.90 Å", "Voronoi_volume_A3": 18.5}, "guest_to_neighbours_A": {"Al": [2.62, 2.68, 2.69, 2.72, 2.81, 2.92], "Sc": [2.68, 2.79, 2.93, 2.93]}, "guest_Voronoi_volume_A3": 16.4, "largest_move_of_the_host_A": 0.39, "segregation_energy_eV": -0.03}}, {"form": "in place of Al, 3.1 Å from the plane", "such_places_per_nm2": 1.15, "r²SCAN": {"site_without_the_guest": {"neighbours": "7 Al at a mean 2.84 Å, 3 Sc at a mean 2.91 Å and 2 O at a mean 3.83 Å", "Voronoi_volume_A3": 18.6}, "guest_to_neighbours_A": {"Al": [2.51, 2.65, 2.67, 2.7, 2.75, 2.76, 2.93], "Sc": [2.77, 2.95, 2.97]}, "guest_Voronoi_volume_A3": 16.7, "largest_move_of_the_host_A": 0.33, "segregation_energy_eV": 0.04}}, {"form": "in place of Al, 2.9 Å from the plane", "such_places_per_nm2": 1.15, "r²SCAN": {"site_without_the_guest": {"neighbours": "8 Al at a mean 2.90 Å and 3 Sc at a mean 2.96 Å", "Voronoi_volume_A3": 18.4}, "guest_to_neighbours_A": {"Al": [2.46, 2.66, 2.73, 2.84, 2.85, 2.92, 2.96, 2.97], "Sc": [2.84, 3.03, 3.18]}, "guest_Voronoi_volume_A3": 17.0, "largest_move_of_the_host_A": 0.15, "segregation_energy_eV": 0.06}}, {"form": "off its site, 1.4 Å from the plane, with one Al site (the tightest) left empty 2.6 Å away", "such_places_per_nm2": 1.15, "r²SCAN": {"site_without_the_guest": {"neighbours": "2 O at a mean 1.86 Å", "Voronoi_volume_A3": 15.4}, "guest_off_that_site_A": 2.61, "guest_to_neighbours_A": {"Al": [2.35, 2.36, 2.49, 2.59, 2.73, 2.76], "Sc": [3.13]}, "guest_Voronoi_volume_A3": 17.1, "largest_move_of_the_host_A": 0.74, "guest_Bader_charge_e": -2.05, "segregation_energy_eV": 0.36}}, {"form": "in place of Al, 2.9 Å from the plane (the roomiest site)", "such_places_per_nm2": 1.15, "r²SCAN": {"site_without_the_guest": {"neighbours": "6 Al at a mean 2.95 Å and 4 Sc at a mean 2.92 Å", "Voronoi_volume_A3": 20.9}, "guest_off_that_site_A": 0.32, "guest_to_neighbours_A": {"Al": [2.74, 2.74, 2.76, 2.79, 2.83, 2.85], "Sc": [2.85, 2.89, 2.91, 2.95]}, "guest_Voronoi_volume_A3": 18.9, "largest_move_of_the_host_A": 0.18, "guest_Bader_charge_e": -1.13, "segregation_energy_eV": 0.43}}], "lowest_form": {"segregation_energy_eV": {"r²SCAN": -0.89, "PBEsol": -0.63, "RPBE": -0.74}, "agreement": "The methods agree on the sign. In r²SCAN, PBEsol and RPBE the interface binds the guest. They span 0.26 eV, or 29% of the largest."}, "cohesion": {"method": "The cell is parted between its two materials by 13 Å of vacuum, with a dipole correction, and relaxed. The change in the work of separation is the guest's energy on the faces less that in its lowest form at the interface (Rice and Wang's measure), so a positive one strengthens it and a negative one embrittles it. This is ideal brittle parting, with no plasticity, and it matters only as far as the guest gathers there. r²SCAN relaxed 7 of the potential's forms on the faces. The two materials stay joined at the cell's second interface.", "lab_check": "This sort missed its lab check, of the sign of a guest's effect on adhesion. With the guest in the lowest form that counted on either face, r²SCAN (in some cases r²SCAN+rVV10) had the right sign in 12 of 13 cases where it lowers a measured adhesion, and in 6 of 11 where it raises one (3 of 11 before we found values on oxides' faces unsound, and stopped counting them). With the guest kept on the wire's face those were 9 of 13 and 9 of 11. Most of the measurements are loose, and a bare face can be far more reactive than a real one.", "doubts": ["The bare oxygen-rich face is far more reactive than a real one, and the lowest way of pairing its oxygens wasn't searched for.", "Some of these results are doubtful; see the notes after them."], "with_the_guest_on_the_face_of_the_wire": {"form": "in place of Al, 0.4 Å beneath the outermost plane of the face of Al3Sc, though open to the vacuum", "r²SCAN": {"site_without_the_guest": {"neighbours": "5 Al at a mean 2.80 Å and 2 Sc at a mean 2.92 Å"}, "guest_to_neighbours_A": {"Al": [2.51, 2.54, 2.64, 2.68, 3.0], "Sc": [2.76, 2.81]}, "largest_move_of_the_host_A": 0.09, "guest_Bader_charge_e": -1.14, "change_in_work_function_eV": 0.04, "segregation_energy_eV": 0.07}, "change_in_work_of_separation_eV_per_guest": {"r²SCAN": 0.96, "PBEsol": 0.73, "RPBE": 0.8}, "at_this_coverage": {"r²SCAN": {"J_m2": 0.18, "percent_of_the_clean_work": 2.9}}, "agreement": "The methods agree on the sign. In r²SCAN, PBEsol and RPBE it raises the work of this parting, which may not be the easiest. They span 0.23 eV, or 24% of the largest."}, "with_the_guest_on_the_face_of_the_other_material": "No value is given. That parting may be the easier one.", "notes_on_the_results": {"doubts": ["In r²SCAN, PBEsol and RPBE, on the faces, the cell without the guest is magnetic, and the guest can change its moments.", "The clean Al3Sc parts more easily within itself, so this isn't where the joint would break, and its own atoms may also gain by staying on the other face.", "So its faces are metastable, and the value of a guest that disturbs them is unsure by up to about 3.8 eV."]}}, "structure": {"about": "The lowest form at the interface, relaxed in r²SCAN, in Å, from the guest outwards. The interface is normal to z.", "cell": [[8.669, 5.005, 0.0], [-8.669, 5.005, 0.0], [-0.989, 0.614, 26.076]], "atoms": "Cu 0.00 0.00 0.00; Al -0.07 1.53 -1.76; Al 1.50 -1.13 -1.50; Al -1.88 0.91 1.22; Al 0.52 2.17 0.99; Al -1.53 -1.08 -1.57; Al 0.13 -2.29 0.99; O -0.87 2.25 2.26; O -1.45 -2.36 1.93; Sc 2.80 1.43 -1.52; O 1.26 -2.37 2.34; O -2.64 -0.06 2.48; Sc -2.91 1.41 -1.65; O 2.09 2.42 1.90; Si -1.81 -1.27 3.11; Sc -0.08 -3.57 -1.67; O 1.92 0.27 3.47; O -0.53 -0.70 3.89; Al 1.39 0.61 -3.97; Al -1.53 0.61 -4.02; Si 2.93 1.41 2.92; Al -0.08 -1.87 -3.96; Al 1.35 3.91 -1.65; Al -1.54 3.95 -1.65; Si 0.77 -0.05 4.56; Al 4.29 -1.07 -1.44; Al -4.32 1.81 0.51; Al -4.37 -1.11 -1.42; O 4.22 0.90 2.14; Al -0.22 4.82 0.52; Si -1.51 3.58 2.97; Si 2.35 -3.34 2.94; Sc -0.08 3.12 -4.05; Sc 2.80 -1.91 -3.97; Sc -2.97 -1.87 -3.97; O -2.68 -2.22 4.09; O 0.36 1.35 5.28; O -2.95 3.13 3.55; O -5.36 1.07 1.74; Al 2.82 3.11 -3.95; Al 4.24 0.61 -3.95; O 3.27 -2.66 4.07; O 3.38 2.31 4.20; O 1.29 -1.12 5.67; Al -4.44 0.59 -3.96; O -0.66 4.30 4.14; Al 5.69 1.41 -1.66; Sc 5.87 1.24 1.19; Al -5.87 1.35 -1.65; Sc -6.15 -0.73 0.95; Sc -0.09 -0.24 -6.36; O 0.48 -3.67 5.59; Si -3.98 -2.26 5.03; Si -4.02 2.85 4.72; Al 1.36 2.25 -6.33; Si 0.87 2.43 6.37; Al 2.80 -0.24 -6.32; Al -1.54 2.27 -6.36; O -3.47 1.74 5.75; O 1.32 3.84 5.71; Al -2.98 -0.24 -6.34; Al 1.35 -2.74 -6.33; Si 0.86 -2.40 6.55; O 4.35 -0.77 5.49; Al -1.54 -2.73 -6.34; O -4.27 -0.79 5.59; Al 5.68 -1.88 -3.97; O 7.02 -0.33 1.77; O -2.19 -0.12 7.08; Si -3.64 0.34 6.55; O 2.17 1.83 7.11; O -0.44 -2.04 7.43; O -6.96 0.28 3.53; O -0.30 2.75 7.43; Al 4.25 2.26 -6.32; Al 4.24 -2.75 -6.32; O 5.05 1.68 6.19; Al 7.11 0.60 -3.98; O 2.09 -2.75 7.53; Si 4.97 0.14 6.67; Al -7.30 0.59 -4.00; Si -1.49 -1.08 8.18; Sc 5.68 -0.24 -6.33; Sc -5.87 -0.25 -6.33; Al -0.11 1.42 -8.72; Al 1.31 -1.07 -8.69; O 4.00 0.13 7.97; Al -1.56 -1.08 -8.73; Si 2.90 1.23 8.41; Si -1.38 3.73 8.12; O -4.67 0.48 7.78; Sc 2.77 1.40 -8.67; O -0.77 -0.10 9.25; Si -7.97 -0.04 4.75; Sc -2.99 1.44 -8.70; Sc -0.11 -3.57 -8.70; O -2.59 -1.99 8.91; O 1.80 0.49 9.33; O 6.42 -0.47 7.03; Al 1.32 3.91 -8.69; O -2.35 2.75 8.97; Al 4.23 -1.08 -8.65; Al 2.78 -3.60 -8.64; Al -4.43 -1.10 -8.68; Si 0.42 0.53 10.12; O 3.54 2.42 9.25; O -0.65 4.88 9.00; Si -5.73 1.37 8.60; Al 5.68 1.43 -8.72; Al 8.57 -0.24 -6.36; O 0.14 -2.90 10.39; Si -3.82 -1.97 9.98; O -4.87 2.31 9.61; O -0.06 1.89 10.86; Si -3.39 2.63 10.18; Al -1.57 0.58 -11.08; Al -0.10 -1.88 -11.09; Al 1.38 0.56 -11.15; O -4.11 -0.49 10.49; Al 7.11 -1.07 -8.72; Sc 2.74 -1.96 -10.92; O 0.60 -0.42 11.48; Sc -0.12 3.02 -11.14; O -6.77 0.42 9.41; Al 2.77 3.09 -10.93; Sc -3.02 -1.87 -11.18; Al 4.24 0.56 -11.00; Al -4.47 0.61 -10.96; O -2.88 1.57 11.40; Al 1.31 -4.45 -11.00; O -3.42 -2.94 11.23; Al 0.26 -2.20 12.06; O 0.25 4.71 11.43; O 5.36 -1.05 11.12; Al 5.62 -1.90 -11.10; Al 0.35 2.95 12.28; Sc -1.19 0.45 12.59; Al -4.10 0.19 12.14; Al 1.87 0.23 12.81; Si -8.28 0.58 10.00; Al -2.41 -2.18 12.63; Al 7.07 0.61 -11.07; Al -2.69 2.98 12.72; Sc 4.66 0.41 12.50; Al 3.06 -2.25 12.84; Al 2.90 2.76 12.85; Sc -6.86 0.32 12.87; Al 7.66 0.45 12.86"}, "run_times": ["relaxations with the learned potential PET-MAD, which propose the guest's sites, 3 runs (108 to 148 atoms): 85 to 495 s each on 16 vCPUs (AMD EPYC).", "r²SCAN relaxation, 14 runs (108 to 148 atoms): 58 to 770 s each on 8 vCPUs (AMD EPYC, Intel Xeon).", "r²SCAN single point, with a search for lower electronic states, in the DFT code, 2 runs (108 atoms): 312 to 446 s each on 8 vCPUs (AMD EPYC, Intel Xeon).", "PBEsol stresses of the perfect crystal, for its lattice, in the DFT code (4 atoms): 5 s on 16 vCPUs (AMD EPYC).", "PBEsol single point, with a search for lower electronic states, in the DFT code, 2 runs (108 atoms): 142 to 146 s each on 8 vCPUs (AMD EPYC).", "RPBE stresses of the perfect crystal, for its lattice, in the DFT code (4 atoms): 5 s on 16 vCPUs (AMD EPYC).", "RPBE single point, with a search for lower electronic states, in the DFT code, 2 runs (108 atoms): 140 to 171 s each on 8 vCPUs (AMD EPYC, Intel Xeon).", "r²SCAN single point, with a search for lower electronic states, in the DFT code, 2 runs (148 atoms): 32 to 56 s each on one H200.", "r²SCAN single point, with a search for lower electronic states, in the DFT code, 8 runs (148 atoms): 753 to 999 s each on 16 vCPUs (AMD EPYC 9755).", "PBEsol single point, with a search for lower electronic states, in the DFT code (148 atoms): 166 s on 16 vCPUs (AMD EPYC).", "PBEsol single point, with a search for lower electronic states, in the DFT code, 2 runs (148 atoms): 16 to 32 s each on one H200.", "RPBE single point, with a search for lower electronic states, in the DFT code (148 atoms): 440 s on 16 vCPUs (Intel Xeon).", "RPBE single point, with a search for lower electronic states, in the DFT code, 2 runs (148 atoms): 18 to 41 s each on one H200.", "r²SCAN relaxation (148 atoms): 34 s on one H200.", "r²SCAN relaxation, 8 runs (148 atoms): 376 to 834 s each on 16 vCPUs (AMD EPYC, Intel Xeon).", "r²SCAN single point, with a search for lower electronic states, in the DFT code, 3 runs (148 atoms): 620 to 1,507 s each on 32 vCPUs (AMD EPYC, Intel Xeon).", "PBEsol single point, with a search for lower electronic states, in the DFT code, 2 runs (148 atoms): 269 to 535 s each on 32 vCPUs (AMD EPYC).", "RPBE single point, with a search for lower electronic states, in the DFT code, 2 runs (148 atoms): 358 to 835 s each on 32 vCPUs (AMD EPYC, Intel Xeon)."]}